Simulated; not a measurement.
{"material": "amorphous Ge₂₃Sb₂₀S₃₈Te₁₉", "family": "infrared chalcogenide glasses", "design": {"base": "S", "second": "Te", "second_percent": 19, "third": "Sb", "third_percent": 20, "fourth": "Ge", "fourth_percent": 23}, "nominal_atomic_percent": {"Ge": 23.0, "S": 38.0, "Sb": 20.0, "Te": 19.0}, "method": "One cell of this glass, which learned potentials quenched from the melt and DFT then relaxed. One cell's values scatter about the glass's. The melts were cooled under a load, which was chosen to bring six trial glasses near their measured densities. So fast a quench leaves more disorder than a real glass has, and the composition may really crystallise or unmix. VASP then calculated the cells in r²SCAN+rVV10 at one k-point, without spin. A cell counts as relaxed if no force is over 0.15 eV/Å. A learned potential proposes how the ions follow a strain or a field, and directions in which it slides are pinned. That can leave one cell's modulus a fifth too high. The moduli are Voigt's averages, an upper bound. Neighbours are counted within 0.4 Å of the sum of their covalent radii but not across four-membered rings, and their means are over the atoms. The mean bond length averages each kind of bond's median. The formation energy is from the elements' crystals and molecules, whose runs had their own cutoff and k-meshes, with no correction. The electrons' responses are plain r²SCAN's. The spectrum is of independent electrons on a finer mesh, with the empty bands raised by HSE06's shift. Tauc's line is fitted where α is 100,000 to 400,000 per cm. The index is at 1550 nm, from that spectrum alone. The index leaves out the defects' absorption, below the Tauc gap or under 0.25 eV in r²SCAN. A nearly gapless cell's index can be a fifth from the others'.", "check_against_measurements": {"summary": "Against measurements on chalcogenide films and glasses, this method's mean error, and its root-mean-square error in a change, were: density 3% low and 4% (32 cases, and 1 with no value); Young's modulus 14% low and 20% (32 cases); index 7% high and 11% (18 cases); dielectric constant κ 4% high and 24% (8 cases, and 2 with no value); Tauc gap 22% low and 29% (27 cases). Over amorphous materials of all sorts, they were 1% high and 2% for 50 bond lengths, and 1% high and 13% for 53 coordination numbers. Between like materials the Tauc gap did no better than predicting no change. There were too few cases to judge dielectric constant κ. No formation energy or thermal conductivity was compared.", "properties": {"density": {"bar": "met", "least_change_taken_as_resolved": "10%"}, "Young's modulus": {"bar": "missed, with an error in a change of 20%, against a bar of 13% and 44% for predicting no change", "least_change_taken_as_resolved": "22%"}, "refractive index": {"bar": "missed, with an error in a change of 11%, against a bar of 3.5% and 22% for predicting no change", "least_change_taken_as_resolved": "13%"}, "mean bond length": {"bar": "missed, with an error in a change of 2.7% among films, against a bar of 2% and 22% for predicting no change", "least_change_taken_as_resolved": "4%"}, "mean coordination number": {"bar": "missed, with an error in a change of 13% (15% among films), against a bar of 10% and 69% for predicting no change", "least_change_taken_as_resolved": "17%"}}, "failed": {"Tauc gap, between like materials": "an error in a change of 29%, against a bar of 9% and 24% for predicting no change"}}, "atoms_in_the_cell": {"Ge": 23, "S": 38, "Sb": 20, "Te": 19}, "density_g_per_cm3": 4.462, "youngs_modulus_gpa": 23.496, "mean_coordination": 2.72, "mean_bond_length_angstrom": 2.518, "formation_energy_ev_per_atom": -0.128, "bulk_modulus_gpa": 16.098, "shear_modulus_gpa": 9.348, "failures": [], "structure_from_the_learned_potential": {"cubic_cell_side_angstrom": 14.207, "positions_angstrom": {"Ge": [[5.772, 0.191, 8.92], [4.128, 6.997, 2.613], [2.436, 6.809, 0.767], [8.872, 2.371, 1.386], [8.424, 12.445, 13.979], [10.879, 3.815, 3.889], [11.882, 10.448, 1.831], [0.966, 9.545, 9.617], [7.491, 6.962, 1.638], [6.264, 8.93, 10.389], [4.817, 10.041, 0.304], [13.283, 7.2, 14.084], [12.061, 13.637, 6.864], [11.397, 1.996, 9.343], [7.644, 13.982, 3.626], [0.499, 3.68, 9.661], [11.335, 9.124, 12.918], [12.129, 11.406, 9.414], [5.334, 6.642, 12.752], [8.651, 13.711, 11.715], [9.412, 13.14, 1.999], [8.27, 9.919, 11.51], [2.375, 12.583, 1.557]], "S": [[10.047, 8.592, 11.198], [3.06, 10.483, 1.786], [13.03, 9.202, 8.931], [7.387, 6.972, 13.499], [1.453, 4.569, 2.68], [0.14, 12.284, 1.659], [10.321, 0.752, 0.999], [5.669, 6.776, 10.537], [11.377, 11.16, 13.753], [8.389, 0.155, 5.773], [11.187, 1.685, 4.393], [0.617, 8.116, 1.196], [10.514, 7.851, 4.033], [2.544, 4.306, 8.9], [1.164, 2.392, 11.368], [4.549, 4.604, 13.058], [5.091, 12.476, 6.167], [10.683, 14.194, 8.728], [11.1, 7.56, 0.346], [8.729, 11.777, 10.409], [3.65, 8.092, 13.419], [1.845, 7.659, 10.41], [5.727, 8.521, 2.039], [9.347, 4.608, 5.332], [7.423, 1.987, 3.044], [13.35, 4.995, 13.894], [4.937, 2.117, 5.687], [13.883, 12.427, 7.992], [4.553, 10.151, 11.152], [6.221, 2.412, 9.176], [11.247, 12.354, 2.97], [12.695, 5.026, 4.273], [7.919, 10.239, 13.696], [13.389, 5.407, 10.172], [2.357, 9.807, 7.774], [13.303, 8.343, 12.173], [10.062, 4.234, 1.85], [6.057, 9.429, 8.195]], "Sb": [[4.05, 4.386, 5.269], [9.38, 9.195, 2.25], [0.866, 7.551, 4.416], [1.979, 4.819, 13.222], [11.735, 4.8, 11.886], [2.184, 2.787, 1.145], [10.875, 5.38, 7.138], [13.483, 1.013, 3.786], [3.534, 2.492, 10.345], [13.827, 13.638, 13.922], [0.495, 13.8, 9.884], [7.309, 12.711, 7.209], [8.266, 7.581, 5.074], [5.464, 12.326, 3.709], [5.5, 1.527, 13.547], [12.214, 8.92, 6.394], [0.451, 3.561, 4.715], [6.979, 2.925, 6.845], [2.888, 7.228, 8.227], [4.33, 11.066, 8.893]], "Te": [[2.424, 13.899, 13.446], [3.001, 0.401, 8.457], [3.569, 8.107, 4.899], [9.616, 3.929, 9.202], [8.017, 10.417, 4.498], [5.942, 5.57, 6.979], [6.015, 13.271, 0.673], [0.418, 6.519, 7.025], [7.833, 3.028, 13.326], [9.189, 7.579, 7.773], [13.586, 1.991, 1.074], [10.647, 11.238, 7.105], [5.363, 4.722, 2.764], [11.806, 1.986, 11.92], [1.34, 11.47, 11.309], [5.871, 13.688, 11.476], [13.544, 2.266, 7.805], [3.171, 14.142, 3.444], [14.079, 10.177, 4.765]]}}, "structure_relaxed_by_dft": {"cubic_cell_side_angstrom": 14.233, "positions_angstrom": {"Ge": [[5.906, 0.177, 8.796], [4.354, 7.418, 2.871], [2.569, 6.677, 1.133], [8.536, 2.22, 1.199], [8.22, 12.344, 14.009], [10.78, 3.85, 3.581], [11.901, 10.472, 1.788], [1.02, 9.633, 9.605], [7.476, 7.134, 1.557], [6.156, 8.775, 10.513], [4.901, 10.247, 0.044], [13.307, 7.036, 14.091], [12.095, 13.757, 7.027], [11.376, 2.002, 9.398], [7.545, 13.88, 3.579], [0.573, 3.893, 9.723], [11.383, 9.059, 12.933], [12.122, 11.422, 9.489], [5.21, 6.512, 12.902], [8.786, 13.561, 11.779], [9.316, 13.099, 1.929], [8.259, 9.753, 11.517], [2.267, 12.553, 1.53]], "S": [[10.097, 8.467, 11.219], [2.862, 10.457, 1.303], [13.129, 9.249, 8.808], [7.322, 6.888, 13.472], [1.915, 4.118, 3.381], [0.01, 12.338, 1.688], [10.204, 0.762, 1.025], [5.502, 6.609, 10.669], [11.36, 11.116, 13.737], [8.373, 0.155, 5.641], [11.091, 1.789, 4.397], [0.49, 7.685, 1.436], [10.555, 7.72, 3.838], [2.146, 4.56, 8.309], [1.481, 2.789, 11.451], [4.587, 4.425, 13.445], [5.175, 12.389, 6.29], [10.613, 0.002, 8.829], [11.146, 7.507, 0.344], [8.82, 11.599, 10.439], [3.51, 7.844, 13.558], [1.68, 7.602, 10.273], [5.853, 8.825, 1.905], [9.415, 4.641, 5.223], [7.026, 1.743, 2.782], [13.271, 4.852, 13.703], [4.696, 2.451, 5.916], [13.878, 12.645, 8.285], [4.412, 9.983, 11.232], [6.578, 2.341, 9.281], [11.175, 12.376, 2.925], [12.672, 5.002, 3.442], [7.945, 10.1, 13.704], [13.251, 5.449, 10.015], [2.401, 10.022, 7.855], [13.386, 8.314, 12.251], [9.628, 4.176, 1.673], [6.108, 9.38, 8.347]], "Sb": [[4.13, 4.817, 5.533], [9.409, 9.179, 2.225], [1.448, 8.733, 4.241], [2.095, 4.618, 13.652], [11.633, 4.866, 11.805], [2.202, 2.449, 1.48], [11.085, 5.222, 6.992], [13.384, 0.993, 3.965], [4.01, 2.71, 10.351], [13.66, 13.702, 13.993], [0.363, 14.086, 10.183], [7.456, 12.703, 7.2], [8.427, 7.435, 5.114], [5.512, 12.041, 3.788], [5.179, 1.455, 12.793], [12.546, 9.31, 6.246], [0.011, 3.681, 4.857], [6.926, 3.007, 6.858], [2.721, 7.064, 8.128], [4.388, 11.093, 9.015]], "Te": [[2.24, 14.059, 13.541], [3.108, 0.346, 8.935], [4.109, 8.696, 5.165], [9.643, 3.953, 9.035], [8.146, 10.34, 4.557], [6.199, 5.712, 7.297], [5.798, 12.865, 0.722], [0.492, 6.965, 6.257], [7.763, 2.63, 12.955], [9.761, 7.638, 7.644], [13.577, 1.995, 1.302], [10.726, 11.4, 7.068], [5.745, 5.216, 3.163], [11.793, 2.053, 11.954], [1.179, 11.455, 11.424], [6.089, 13.454, 11.306], [13.721, 2.059, 8.162], [3.093, 13.812, 3.599], [0.166, 11.084, 5.097]]}}, "run_times": ["melt and quench on a learned NEP in LAMMPS, and an anneal on PET-MAD-S 1.6, 6 runs (100 atoms): 1,411 to 1,464 s each on 4 vCPUs (AMD EPYC).", "r²SCAN+rVV10 relaxation in VASP, 6 runs (100 atoms): 407 to 2,114 s each on 16 vCPUs (AMD EPYC, Intel Xeon).", "r²SCAN response to a field in VASP, 4 runs (100 atoms): 1,486 to 2,414 s each on 16 vCPUs (AMD EPYC, Intel Xeon).", "r²SCAN+rVV10 force constants in VASP, 4 runs (100 atoms): 407 to 925 s each on 16 vCPUs (AMD EPYC, Intel Xeon).", "r²SCAN+rVV10 elastic constants in VASP, 6 runs (100 atoms): 751 to 1,863 s each on 16 vCPUs (AMD EPYC, Intel Xeon).", "HSE06 levels in VASP, 4 runs (100 atoms): 161 to 401 s each on 16 vCPUs (AMD EPYC, Intel Xeon).", "r²SCAN optical spectrum in VASP, 4 runs (100 atoms): 466 to 956 s each on 16 vCPUs (AMD EPYC, Intel Xeon)."]}